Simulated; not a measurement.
{"formula": "MgSnSb2", "space_group": "I-42d", "property": "surface energy and band edges", "of": {"face": "(0 0 1)", "termination": "half a plane of Sb, with MgSn at 1.61 Å beneath it as cut"}, "method": {"name": "r²SCAN+rVV10 on a slab, with HSE06 for the band edges that are marked so", "program": "dft", "known_error": "In our tests on ten faces, ionisation energies were on average 0.4 eV off in HSE06 and 0.8 in r²SCAN, and up to 1.1 and 1.7 too low (MgO), and seven faces' affinities 0.3 and 0.4 eV off on average, and up to 0.9 and 1.2; the surface energy is untested."}, "notes": ["The band edges are the crystal's own, and leave out the face's states in the gap.", "The cut leaves half of one plane on each side, and a face that ends in a whole plane can have very different values.", "The cut breaks 4.7 Mg–Sb (2.81 Å) and 4.7 Sn–Sb (2.82 Å) bonds per nm², for the two new faces together.", "The slab is bare and stoichiometric. A learned potential (PET-OMat) chose its cut and starting positions, from which r²SCAN+rVV10 relaxed it, with its middle held. A reconstruction may have been missed.", "The remaining notes are on the crystal's structure and ground state.", "Without spin–orbit coupling, a narrow gap in r²SCAN+rVV10 of a compound of Sb, Te, Hg or Tl can be too wide as well as too narrow.", "With spin–orbit coupling a gap in r²SCAN+rVV10 is usually too narrow, so it needn't be nearer the real one than the gap without."], "caution": "Some of these results are doubtful; see the notes after them.", "values": {"surface_energy_J_per_m2": 0.66, "ionisation_energy_eV": 4.95, "electron_affinity_eV": 4.15, "ionisation_energy_hse06_eV": 5.07, "electron_affinity_hse06_eV": 4.04, "gap_at_face_eV": 0.58, "empty_surface_states_below_conduction_bottom_eV": 0.23, "tensile_surface_stress_averaged_over_directions_N_per_m": 0.7, "outer_atoms_move_out_from_slab_middle_A": {"Sb": 0.15}}, "structure": {"cell": {"a": 6.538, "c": 12.842}, "sites": [["Mg", "4a", 0, 0, 0], ["Sn", "4b", 0, 0, 0.5], ["Sb", "8d", 0.249, 0.25, 0.125]], "relaxed_in": "r²SCAN+rVV10", "starting_structure": "a calculated one, made by putting other elements into a structure from the Materials Project or the Crystallography Open Database and relaxing it with the learned potential PET-OMat", "slab": {"atoms": 48, "thickness_A": 19.3, "surface_cell": {"a": 6.54, "b": 13.08, "gamma": 90.0}}}, "ground_state": {"method": "r²SCAN+rVV10", "program": "dft", "energy_above_hull_meV_per_atom": 22, "magnetic_order": "none"}, "notes_on_the_results": {"notes": ["Relaxing forms new Sb–Sb bonds of 2.87 Å.", "It moves Sn atoms by up to 1.4 Å, so the values are of a face that has rearranged, and may no longer end as it was cut.", "The values leave out spin–orbit coupling, which takes the crystal's gap from 0.80 to 0.62 eV, and can move both band edges.", "Another cut of this face, which the learned potential puts about as low or lower, wasn't calculated to the end or failed a check."]}, "run_times": {"this_property": ["The learned potential PET-OMat, first guess at the structure, which DFT may not use (8 atoms): 11 s on 4 vCPUs (AMD EPYC).", "The learned potential PET-OMat, screening and relaxations of candidate slabs, 4 runs (at most 128 atoms): from 30 s (1 face) to 4.5 min (13 faces) on 16 vCPUs, summing to 6.9 min.", "r²SCAN+rVV10 single point, 28 runs: from 13 s (24 atoms, 9 k-points, cell with vacuum) to 3.5 min (64 atoms, 35 k-points, cell with vacuum) on 16 vCPUs (AMD EPYC), summing to 29 min.", "r²SCAN+rVV10 single point, 2 runs: 19 s (8 atoms, 120 k-points) and 37 s (16 atoms, 60 k-points) on 4 vCPUs (AMD EPYC).", "r²SCAN+rVV10 single point, 2 runs (8 atoms): 19 s (128 k-points) and 39 s (144 k-points) on 4 vCPUs (AMD EPYC).", "r²SCAN+rVV10 single point (24 atoms, 16 k-points, cell with vacuum): 33 s on 16 vCPUs (AMD EPYC).", "r²SCAN+rVV10 relaxation in a fixed cell, 10 runs (cell with vacuum): from 38 s (32 atoms, 8 k-points, 5 steps) to 4.7 min (64 atoms, 8 k-points, 6 steps) on 16 vCPUs (AMD EPYC), summing to 18 min.", "r²SCAN+rVV10 single point with band energies, 4 runs (cell with vacuum): from 84 s (40 atoms, 16 k-points, bands at 20 k-points) to 6.3 min (64 atoms, 12 k-points, bands at 17 k-points) on 16 vCPUs (AMD EPYC), summing to 12 min.", "r²SCAN+rVV10 single point with band energies (8 atoms, 75 k-points, bands at 1 k-point): 13 s on 4 vCPUs (AMD EPYC).", "HSE06 single point with band energies (8 atoms, 75 k-points, bands at 2 k-points): 97 s on 16 vCPUs (Intel Xeon).", "HSE06 single point, 4 runs (cell with vacuum): from 1.7 min (24 atoms, 9 k-points) to 7.8 min (48 atoms, 6 k-points) on 16 vCPUs (AMD EPYC), summing to 14 min.", "r²SCAN+rVV10 relaxation in a fixed cell (24 atoms, 9 k-points, cell with vacuum, 5 steps): 65 s on 4 vCPUs (Intel Xeon 6975P-C).", "Together these used 22 vCPU-hours.", "These runs were for 7 cuts of its faces together."]}}